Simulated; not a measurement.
{"formula": "Er2Co(SO4)2(TeO3)2", "space_group": "P-1", "property": "band gap", "method": {"name": "HSE06, without phonons or spin–orbit coupling, but for the values that name the coupling", "program": "our DFT code", "known_error": "In our tests on 44 magnetic insulators of 3d metals, HSE06 missed the measured gap, mostly an edge of absorption, by 0.7 eV on average, and was usually too wide."}, "notes": ["The least direct gap is taken within one spin.", "HSE06's band edges were sought on its k-mesh, at points where the ground state's bands lie at or near their edges, and where its own levels pointed to a narrower gap. So a place that symmetry doesn't fix is usually taken from those bands, and is only rough.", "Real 4f levels can lie within the gap, and absorb light below it.", "Excitations within a partly filled d shell can absorb light far below this gap.", "That is with the moments along c, and is only an estimate, since a magnet's band edges may be other states in the two methods.", "Coordinates of k are in the reciprocal axes of the conventional cell.", "The remaining notes are on the crystal's structure and ground state.", "Er is calculated as trivalent, with its 4f electrons held in the core, so their moment and levels are left out. Its PAW file is pslibrary's, regenerated with an added f projector that was set by agreement with VASP.", "VASP's runs for spin–orbit coupling didn't start from the ground state's filling of the orbitals, and with a U they may have ended in others.", "The ground state's values with spin–orbit coupling are our DFT code's without it, plus the changes that VASP finds in r²SCAN+U, since our DFT code can't add it with our PAW files that hold 4f electrons in the core.", "r²SCAN+U can choose the wrong magnetic order, or give one to a crystal that really has none."], "caution": "The crystal's structure or ground state is in some doubt; see the notes after the results.", "values": {"band_gap_eV": 4.76, "gap_type": "indirect", "valence_top_at": "zone-boundary point k = (0.5, 0, 0.5)", "conduction_bottom_at": "Γ", "least_direct_gap_eV": 4.8, "least_direct_gap_at": "near k = (0.06, 0.05, 0.32)", "band_gap_with_spin_orbit_eV": 4.75, "sizes_of_the_largest_moments_within_atomic_spheres_μB": {"Co": 2.63}}, "structure": {"cell": {"a": 5.228, "b": 7.756, "c": 8.041, "alpha": 64.59, "beta": 72.86, "gamma": 85.71}, "sites": [["Er", "2i", 0.0779, 0.2517, 0.5186], ["Co", "1a", 0, 0, 0], ["Te", "2i", 0.4856, 0.7243, 0.1637], ["S", "2i", 0.2369, 0.7555, 0.7469], ["O", "2i", 0.0978, 0.5939, 0.7522], ["O", "2i", 0.1331, 0.7735, 0.9295], ["O", "2i", 0.179, 0.9269, 0.5849], ["O", "2i", 0.2474, 0.5585, 0.3983], ["O", "2i", 0.2516, 0.9215, 0.1723], ["O", "2i", 0.2746, 0.1957, 0.7458], ["O", "2i", 0.4728, 0.2692, 0.2893]], "relaxed_in": "r²SCAN+U (U = 2.3 eV on Co)", "starting_structure": "a calculated one from the Materials Project"}, "ground_state": {"method": "r²SCAN+U", "program": "our DFT code", "energy_above_hull_meV_per_atom": 0, "band_gap_eV": 3.68, "band_gap_with_spin_orbit_eV": 3.67, "magnetic_order_without_4f_moments": "ferromagnetic", "kind_of_order_is_decided_in_this_method": false}, "notes_on_the_results": {"notes": ["Both edges belong to the minority spin.", "The gap with spin–orbit coupling is HSE06's, less the 0.01 eV that the coupling takes from the gap in VASP's r²SCAN+U on this structure.", "The remaining notes are on the crystal's structure and ground state.", "The magnetic order is undecided, since the lowest states are too close to rank with confidence."]}, "run_times": {"this_property": ["Our DFT code, HSE06 single point with band energies (21 atoms, 24 k-points, bands at 7 k-points, spin-polarised): 9.5 min on 16 vCPUs (AMD EPYC)."]}}